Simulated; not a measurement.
{"formula": "Zr8Fe2Ni", "space_group": "C2/m", "property": "orbital make-up of the electronic states", "method": {"name": "r²SCAN, with Löwdin's projections of the states", "program": "our DFT code", "known_error": "In our tests on 61 crystals, our DFT code and VASP agreed within 0.05 eV on a centre and 1 point on a share nine times in ten, but another choice of orbitals often changes a share by 10 to 60% of itself, and typically moves a centre by 0.1 eV, or by 0.3 for an early metal's d and 0.7 for a metal's p."}, "notes": ["Our DFT code projects the states on free atoms' orbitals, made orthogonal by Löwdin's method, and our own script averages over energy, so counts and shares are approximate.", "A shell's centre is the mean energy of the middle 80% of its filled states, over all its element's atoms, and its marks are the means around their 10% and 90% points. Its count includes its share of the bonds, so a formally empty shell has one too.", "Energies are from the Fermi level, and states are counted down to −12 eV, or −17 for Zr 4d. A shell may have gaps between its marks, so its centre is a mean and needn't be a level. Weight in a distant band can pull a mark far out, and the centre too.", "Densities of states are of both spins, and are converged to about 5%, except beside narrow peaks and in dips. Those at the Fermi level are averaged over about 0.1 eV, so beside a steep edge they take in its tail.", "The rest of the states lies in shells that aren't named, such as most elements' outer s, or in no orbital, as between the atoms. Most metals' empty p shells aren't projected on, so their neighbours' counts and shares take in part of that weight.", "The remaining notes are on the crystal's structure and ground state.", "r²SCAN puts the magnetic metals Cr, Fe and Co too low in energy beside many of their compounds, so one that has been made can seem unstable, most of all where that element is among its competing phases.", "r²SCAN can give a metal moments that are too large, or that the real one lacks, and can choose the wrong order."], "structure": {"cell": {"a": 16.508, "b": 4.68, "c": 5.96, "beta": 110.76}, "sites": [["Zr", "4i", 0.0924, 0, 0.4713], ["Zr", "4i", 0.1765, 0, 0.0126], ["Zr", "4i", 0.2993, 0, 0.6583], ["Zr", "4i", 0.4691, 0, 0.2186], ["Fe", "4i", 0.3358, 0, 0.2651], ["Ni", "2a", 0, 0, 0]], "relaxed_in": "r²SCAN", "starting_structure": "a calculated one from the Alexandria database"}, "values": {"filled_shells": {"Zr 4d": {"electrons_per_atom": 3.1, "centre_eV": -1.81, "lower_mark_eV": -3.3, "upper_mark_eV": -0.4}, "Fe 3d": {"electrons_per_atom": 6.9, "centre_eV": -1.83, "lower_mark_eV": -2.9, "upper_mark_eV": -0.7}, "Ni 3d": {"electrons_per_atom": 8.8, "centre_eV": -2.34, "lower_mark_eV": -3.1, "upper_mark_eV": -1.2}}, "states_at_the_fermi_level_per_eV_per_atom": 0.91, "mean_states_per_eV_per_atom_in_ranges_from_the_fermi_level": {"−1.5 to 0 eV": 1.12, "−0.3 to 0 eV": 0.91, "0 to 0.3 eV": 0.93, "0 to 1.5 eV": 1.08}, "shares_at_the_fermi_level_percent": {"Zr 4d": 68, "Fe 3d": 11, "Ni 3d": 6, "the rest": 15}, "states_at_the_fermi_level_per_eV_per_atom_of_its_element": {"Zr 4d": 0.85, "Fe 3d": 0.55, "Ni 3d": 0.6}}, "ground_state": {"method": "r²SCAN", "program": "our DFT code", "energy_above_hull_meV_per_atom": 135, "magnetic_order": "antiferromagnetic"}, "notes_on_the_results": {"notes": ["Within 1.5 eV of the Fermi level the density of states, per eV and atom and averaged over about 0.1 eV, is highest (1.48) at +1.30 eV. Within 1.5 eV of the Fermi level it is lowest (0.87) at +0.40 eV."]}, "run_times": {"this_property": ["Our DFT code, r²SCAN single point with density of states, with its SCF unconverged (22 atoms, 144 k-points, 770-point k-mesh for the density of states, spin-polarised): 7.8 min on 16 vCPUs (AMD EPYC).", "Our DFT code, r²SCAN single point with density of states (22 atoms, 144 k-points, 770-point k-mesh for the density of states, spin-polarised): 9.1 min on 32 vCPUs (AMD EPYC).", "Together these used 6.9 vCPU-hours."]}}